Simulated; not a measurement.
{"formula": "Y2MgCo5B2", "space_group": "P4/mbm", "property": "orbital make-up of the electronic states", "method": {"name": "r²SCAN, with Löwdin's projections of the states", "program": "our DFT code", "known_error": "In our tests on 61 crystals, our DFT code and VASP agreed within 0.05 eV on a centre and 1 point on a share nine times in ten, but another choice of orbitals often changes a share by 10 to 60% of itself, and typically moves a centre by 0.1 eV, or by 0.3 for an early metal's d and 0.7 for a metal's p."}, "notes": ["Our DFT code projects the states on free atoms' orbitals, made orthogonal by Löwdin's method, and our own script averages over energy, so counts and shares are approximate.", "A shell's centre is the mean energy of the middle 80% of its filled states, over all its element's atoms, and its marks are the means around their 10% and 90% points. Its count includes its share of the bonds, so a formally empty shell has one too.", "Energies are from the Fermi level, and states are counted down to −12 eV, or −17 for Y 4d and B 2p. A shell may have gaps between its marks, so its centre is a mean and needn't be a level. Weight in a distant band can pull a mark far out, and the centre too.", "Densities of states are of both spins, and are converged to about 5%, except beside narrow peaks and in dips. Those at the Fermi level are averaged over about 0.1 eV, so beside a steep edge they take in its tail.", "The rest of the states lies in shells that aren't named, such as most elements' outer s, or in no orbital, as between the atoms. Most metals' empty p shells aren't projected on, so their neighbours' counts and shares take in part of that weight.", "The d shell of Y is wide enough to take in part of the neighbours' states, so its weight in the filled states and at the Fermi level can be too high.", "The remaining notes are on the crystal's structure and ground state.", "r²SCAN puts the magnetic metals Cr, Fe and Co too low in energy beside many of their compounds, so one that has been made can seem unstable, most of all where that element is among its competing phases.", "r²SCAN can give a metal moments that are too large, or that the real one lacks, and can choose the wrong order."], "caution": "The crystal's structure or ground state is in some doubt; see the notes after the results.", "values": {"filled_shells": {"Y 4d": {"electrons_per_atom": 2.4, "centre_eV": -2.39, "lower_mark_eV": -5.9, "upper_mark_eV": -0.5}, "Co 3d": {"electrons_per_atom": 7.9, "centre_eV": -1.66, "lower_mark_eV": -3.5, "upper_mark_eV": -0.6}, "B 2p": {"electrons_per_atom": 2.7, "centre_eV": -3.58, "lower_mark_eV": -5.6, "upper_mark_eV": -1.1}}, "states_at_the_fermi_level_per_eV_per_atom": 0.49, "mean_states_per_eV_per_atom_in_ranges_from_the_fermi_level": {"−1.5 to 0 eV": 1.61, "−0.3 to 0 eV": 0.61, "0 to 0.3 eV": 0.38, "0 to 1.5 eV": 0.46}, "shares_at_the_fermi_level_percent": {"Co 3d": 54, "Y 4d": 18, "B 2p": 8, "the rest": 19}, "states_at_the_fermi_level_per_eV_per_atom_of_its_element": {"Y 4d": 0.44, "Co 3d": 0.53, "B 2p": 0.21}}, "structure": {"cell": {"a": 9.218, "c": 3.035}, "sites": [["Y", "4g", 0.1781, 0.6781, 0], ["Mg", "2a", 0, 0, 0], ["Co", "2c", 0, 0.5, 0.5], ["Co", "8j", 0.0694, 0.2367, 0.5], ["B", "4g", 0.3829, 0.8829, 0]], "relaxed_in": "r²SCAN", "starting_structure": "a guess, made by putting other elements into a known structure and scaling its cell"}, "ground_state": {"method": "r²SCAN", "program": "our DFT code", "energy_above_hull_meV_per_atom": 150, "magnetic_order": "ferrimagnetic", "kind_of_order_is_decided_in_this_method": false}, "notes_on_the_results": {"notes": ["Within 1.5 eV of the Fermi level the density of states, per eV and atom and averaged over about 0.1 eV, is highest (2.51) at −0.90 eV. It stays above half of that from −2.18 to −0.53 eV, which reaches beyond those 1.5 eV. Within 1.5 eV of the Fermi level it is lowest (0.19) at +0.45 eV.", "The remaining notes are on the crystal's structure and ground state.", "The magnetic order is undecided, since the lowest states are too close to rank with confidence."]}, "run_times": {"this_property": ["Our DFT code, r²SCAN single point with density of states (20 atoms, 192 k-points, 1,078-point k-mesh for the density of states, spin-polarised): 5.7 min on 16 vCPUs (Intel Xeon)."]}}